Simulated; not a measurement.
{"formula": "Gd2HfO5", "space_group": "Cmcm", "property": "lattice thermal conductivity", "of": {"temperature_K": 600}, "method": {"name": "the phonons' Boltzmann equation with three-phonon, four-phonon and isotope scattering but none by spins, and wave-like tunnelling between branches, on forces from r²SCAN", "program": "The DFT code, phono3py 4.13 and FourPhonon 1.3, with our own scripts for the force constants", "known_error": "In our test of r²SCAN near 300 K on 7 crystals with such strongly damped phonons, it was typically a factor of 1.4 from the measured value, and mostly too low. None of those was a metal or a magnet, or held hydrogen."}, "notes": ["The crystal is taken as perfectly ordered, and any mixing of its elements on one kind of site, as in a solid solution, would usually lower the conductivity, and greatly if their masses differ widely.", "The conductivity is a mean over directions, for the perfect lattice as it is at 0 K, whether or not that survives to this temperature.", "The force constants were fitted to the forces in 86 randomly displaced supercells, with Born charges found by perturbation theory with PBEsol, on the crystal as relaxed in that.", "The forces are those of the antiferromagnetic state that was calculated, at 0 K. Heat that the spins carry is left out, and so is their scattering of phonons. That scattering would lower the lattice's part, above all where the spins are disordered. In our test at 300 K, MnF₂, MnO and MnTe, and NiO and Fe₂O₃ with a U, came out at 0.7 to 1.4 times their measured conductivities, but Cr₂O₃ at 3.4 times.", "The strongest bonds set the cubic forces' share, which says little of a loosely held atom.", "The carriers' medians are weighted by the heat that each mode carries, and that of the free path needn't be the product of the other two. These medians follow whichever modes still carry the heat, so more scattering can raise them.", "Branches are counted from the lowest at each wavevector.", "The phonons' mesh has 550 wavevectors, and a listed mode's share of the heat is that of all its equivalent wavevectors together. The modes nearest Γ also stand for the longer waves that the mesh misses, so their shares, and those of the lowest frequencies, depend on the mesh.", "Tunnelling between branches is in the conductivity, and is left out of the shares of the heat and of the medians.", "The heat capacity and the diffusivity too are the vibrations' alone.", "Wavevectors q are in the reciprocal axes of the conventional cell. After ≡ comes the shortest equivalent one.", "The values leave out spin–orbit coupling.", "The remaining notes are on the crystal's structure and ground state.", "The gap in r²SCAN is typically 20 to 30% too narrow, by our tests.", "r²SCAN can choose the wrong magnetic order, or give one to a crystal that really has none."], "caution": "Some of these results are doubtful; see the notes after them.", "values": {"conductivity_W_per_m_K": 4.5, "conductivity_by_axis_W_per_m_K": {"a": 4.7, "b": 3.3, "c": 5.4}, "isotopically_pure_conductivity_W_per_m_K": 4.5, "conductivity_in_100_nm_grains_W_per_m_K": 3.4, "conductivity_by_axis_within_one_100_nm_grain_W_per_m_K": {"a": 3.8, "b": 2.4, "c": 3.9}, "frequency_below_which_heat_is_carried_in_100_nm_grains_cm-1": {"50%": 71, "90%": 229}, "percent_of_heat_by_the_lowest_three_branches_in_100_nm_grains": 54, "lattice_thermal_diffusivity_mm2_per_s": 1.8, "isochoric_heat_capacity_MJ_per_m3_K": 2.43, "heat_carriers": {"median_free_path_nm": 23, "median_speed_km_per_s": 2.6, "median_lifetime_ps": 7.1, "percent_of_heat_capacity_that_carries_half_the_heat": 1.2}, "frequency_below_which_heat_is_carried_cm-1": {"50%": 55, "90%": 181}, "percent_of_heat_by_frequency_cm-1": {"0 to 50": 45, "50 to 100": 31, "100 to 150": 11, "150 to 200": 5, "200 to 250": 2, "250 to 300": 1, "300 to 350": 1, "350 to 400": 2, "over 400": 4}, "percent_of_heat_by_branch": {"1": 25, "2": 24, "3": 16, "4": 5, "5": 5, "6": 1, "7 to 48": 23}, "modes_that_carry_the_most_heat": [{"branch": 2, "at": "q = (0, 1/5, 1/5)", "equivalent_wavevectors": 4, "frequency_cm-1": 27, "speed_km_per_s": 3.1, "lifetime_ps": 81, "percent_of_heat": 3.6}, {"branch": 2, "at": "q = (0, 0, 1/5)", "equivalent_wavevectors": 2, "frequency_cm-1": 17, "speed_km_per_s": 2.8, "lifetime_ps": 140, "percent_of_heat": 2.9}, {"branch": 1, "at": "q = (0, 1/5, 1/5)", "equivalent_wavevectors": 4, "frequency_cm-1": 19, "speed_km_per_s": 2.6, "lifetime_ps": 76, "percent_of_heat": 2.3}, {"branch": 2, "at": "q = (1/11, 0, 0)", "equivalent_wavevectors": 2, "frequency_cm-1": 20, "speed_km_per_s": 2.7, "lifetime_ps": 91, "percent_of_heat": 2.1}, {"branch": 3, "at": "q = (0, 1/5, 0)", "equivalent_wavevectors": 2, "frequency_cm-1": 35, "speed_km_per_s": 5.9, "lifetime_ps": 23, "percent_of_heat": 1.9}, {"branch": 1, "at": "q = (1/11, 1/5, 1/5)", "equivalent_wavevectors": 8, "frequency_cm-1": 31, "speed_km_per_s": 2.9, "lifetime_ps": 24, "percent_of_heat": 1.7}, {"branch": 2, "at": "q = (1/11, 1/5, 1/5)", "equivalent_wavevectors": 8, "frequency_cm-1": 32, "speed_km_per_s": 2.8, "lifetime_ps": 21, "percent_of_heat": 1.4}, {"branch": 3, "at": "q = (1/11, 1/5, 1/5)", "equivalent_wavevectors": 8, "frequency_cm-1": 58, "speed_km_per_s": 4.9, "lifetime_ps": 7.1, "percent_of_heat": 1.4}], "heat_capacity_weighted_anharmonic_linewidth_percent_of_frequency": 4.3, "cubic_forces_at_classical_thermal_displacements_percent_of_harmonic": 20, "four_phonon_percent_of_heat_carrying_phonons_scattering": 10, "tunnelling_percent_of_conductivity": 11}, "structure": {"cell": {"a": 4.117, "b": 11.4, "c": 10.922}, "sites": [["Gd", "8f", 0, 0.1392, 0.0676], ["Hf", "4c", 0, 0.8252, 0.25], ["O", "4c", 0, 0.2706, 0.25], ["O", "8f", 0, 0.0491, 0.6195], ["O", "8f", 0, 0.288, 0.5901]], "relaxed_in": "r²SCAN", "starting_structure": "a calculated one from the Materials Project"}, "ground_state": {"method": "r²SCAN", "program": "dft", "energy_above_hull_meV_per_atom": 55, "magnetic_order": "antiferromagnetic"}, "notes_on_the_results": {"notes": ["The conductivity would be 12% higher without four-phonon scattering, and 1% lower in the relaxation-time approximation.", "Our own correction for the longest sound waves, which phono3py's mesh samples poorly, gives 10% of the conductivity.", "The grains' walls are taken to scatter every phonon. The conductivity in grains includes 0.50 W/(m K) of tunnelling, which was calculated again with the walls' scattering added to the modes' widths. The values by axis within one grain include tunnelling.", "Tunnelling isn't calculated again for the mean values without four-phonon scattering and with one isotope of each element, but is held at 0.50 W/(m K).", "By the fitted force constants, the lowest optical mode at Γ is 67 cm⁻¹, moving the atoms mostly along a, with 74% of its kinetic energy on Hf and 16% on Gd; and the lowest mode of the waves that double the cell, at the zone-boundary point q = (1, 0, 0) ≡ (0, 1, 0), is 24 cm⁻¹, moving the atoms mostly along a, with 55% of its kinetic energy on Gd, 33% on Hf and 12% on O. Under 40 cm⁻¹ the fit can be off by tens of cm⁻¹, and can hide a weak instability. A mode can be low because its atoms are heavy, so these shares needn't show which atom is held most loosely.", "At 600 K its phonons are strongly damped. Heat then also shifts their frequencies, which is left out, and can change the value by a third or more.", "A separate calculation of its harmonic spectrum, by frozen waves, found no imaginary mode at its own wavevectors.", "The remaining notes are on the crystal's structure and ground state.", "Another structure of this formula, one from the Materials Project in space group Pnma, lies 6 meV per atom below the crystal."]}, "run_times": {"this_property": ["Drawing of randomly displaced supercells: 1 s on 4 vCPUs (Intel Xeon).", "r²SCAN single point, 88 runs (spin-polarised): from 9 s (48 atoms, 4 k-points) to 64 s (80 atoms, 2×2×2 k-mesh) on 16 vCPUs (AMD EPYC), summing to 39 min.", "r²SCAN single point, 2 runs (48 atoms, 2 k-points, spin-polarised): 28 to 30 s each on 4 vCPUs (AMD EPYC).", "PBEsol single point, 2 runs (16 atoms, spin-polarised): 25 s (48 k-points) and 54 s (180 k-points) on 4 vCPUs (AMD EPYC).", "PBEsol relaxation (16 atoms, 48 k-points, spin-polarised, 6 steps): 14 s on 16 vCPUs (AMD EPYC).", "PBEsol single point with band energies, 2 runs (16 atoms, 180 k-points, spin-polarised): 22 s (bands at 13 k-points) and 35 s (bands at 67 k-points) on 16 vCPUs (AMD EPYC).", "PBEsol DFPT permittivity and Born charges with their ground state (16 atoms, 48 k-points, further k-points of its own for the field's response, spin-polarised): 41 s on 16 vCPUs (AMD EPYC).", "phono3py and FourPhonon, phonon Boltzmann transport with three-phonon scattering and randomly sampled four-phonon processes, after a fit of force constants to given forces (16 atoms, 550 three-phonon q-points): 4.7 min on 16 vCPUs (AMD EPYC).", "Together these used 12 vCPU-hours."]}}